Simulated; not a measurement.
{"formula": "MgNiO2", "space_group": "I4_1/amd", "property": "magnetic ground state among collinear orders", "method": {"name": "r²SCAN+U (U = 2.4 eV on Ni)", "program": "dft", "known_error": "On oxides and halides with a U in our tests, it told rightly whether a magnet has a net moment or is an antiferromagnet in 158 of 184, missed measured ordered moments by 0.3 μB on average, and gave an order to 10 of 11 that really have none. Its competing phases and elements may have used one too. Put on one zero, their energies agreed within 0.13 meV per atom in nine of ten, but about one magnetic run in fifty ended in another state."}, "notes": ["The moments are spins alone, and a site's is that within a sphere whose radius is about 0.4 of its atom's shortest bond.", "In our tests on oxides of divalent Mn or Ni, the gap in r²SCAN with a U was mostly too narrow, by up to 1.8 eV."], "caution": "Some of these results are doubtful; see the notes after them.", "values": {"magnetic_order": "antiferromagnetic", "kind_of_order_is_decided_in_this_method": true, "net_moment_μB_per_formula_unit": 0.0, "site_moments_μB": {"Ni": [1.66, -1.66], "O": [0.04, -0.04]}, "list_of_orders": [{"order": "the ground state's order (spins opposed in half of the Ni–Ni pairs at 2.97 Å and all at 4.20 Å)", "energy_meV_per_magnetic_atom": -85}, {"order": "spins opposed in 1/4 of the Ni–Ni pairs at 2.97 Å and half at 4.20 Å", "energy_meV_per_magnetic_atom": -45}, {"order": "spins opposed in 3/4 of the Ni–Ni pairs at 2.97 Å and half at 4.20 Å", "energy_meV_per_magnetic_atom": -40}, {"order": "parallel spins", "energy_meV_per_magnetic_atom": 0}]}, "structure": {"origin_choice": 2, "cell": {"a": 4.191, "c": 8.371}, "sites": [["Mg", "4a", 0, 0.75, 0.125], ["Ni", "4b", 0, 0.25, 0.375], ["O", "8e", 0, 0.25, 0.1244]], "relaxed_in": "r²SCAN+U (U = 2.4 eV on Ni)", "starting_structure": "a calculated one from the Alexandria database"}, "ground_state": {"method": "r²SCAN+U", "program": "dft", "energy_above_hull_meV_per_atom": 0}, "notes_on_the_results": {"notes": ["By their coarse meshes of k-points, the list's energies can be several meV off.", "Spins are opposed in half of the Ni–Ni pairs at 2.96 Å and in all at 4.19 Å. The spins form (110) layers 1.5 Å apart, two up and two down. The pairs that O bridges at over 140° are Ni–O–Ni at 4.19 Å (180°), all opposed.", "This is the lowest state found from seven collinear starts. The list's distances and energies, per Ni, are from rougher runs with fewer k-points, on the structure relaxed from parallel spins. With the two compared states relaxed and with the full k-points, this state lies 86 meV per Ni below parallel spins. The list leaves out further states, from +5.4 up."]}}